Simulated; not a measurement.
{"material": "amorphous SiO₂/largely crystalline HfO₂ with an oxide layer of 75% Rb and 25% Ga", "family": "dipole layers between amorphous silica and largely crystalline hafnia", "design": {"dopant": "Ga", "codopant": "Rb", "share": 75}, "added_cations_1e14_per_cm2": {"Ga": 1.81, "Rb": 5.44}, "method": "Learned potentials made this structure. NEP89 quenched the two films, and PET-MAD relaxed them, and then, with every mass set to 25 u, melted the middle of the stack at 5000 K, held it at 3200 K for 4.5 ps, cooled it to 1400 K in 9 ps and then to 100 K, and relaxed it. r²SCAN at 500 eV (PAW, Γ point, dipole correction) then relaxed it for up to 12 steps, towards 0.12 eV/Å. Atoms tagged 0 stayed where the potentials put them, and those tagged 2 moved as one body. The undoped stacks' and crystalline oxides' values were calculated beforehand in the DFT code, with the same PAW files. A threshold shift is the vacuum step of a blank, which is the same stack with a layer of HfO₂, less this stack's.", "check_against_measurements": "This method missed its check: for six elements, differences between mean shifts were 0.32 V off, where 0.25 was allowed and predicting no change gives 0.44. That supports a large change's direction, and not its size. The other quantities are unchecked. No measured shift was compared for Ga. No measured shift was compared for Rb.", "limits": "There is no silicon channel, gate metal or fixed charge, and the layer was put at the interface by hand. The potentials have no explicit long-range electrostatics. PET-MAD's energies favour large dipoles more than r²SCAN's do, so it probably exaggerates differences between layers. The slab's free faces can set its gap. The melt's height is fixed by an assumed volume for each oxide, which the added thickness mostly repeats.", "note": "This is one small glass. Its step scatters from glass to glass by 0.6 to 1.2 V, depending on the layer, so only the mean of many is a prediction. A state's shares are as the DFT code divides it among the atoms, and another division would give other shares.", "zero_of_the_shifts": "The blank only adds HfO₂ to HfO₂, which should shift nothing, yet its vacuum step lies 0.26 ± 0.05 V from that of the stack with no layer, for an unknown cause. So the zero of these shifts is unsure by about that much, and those from the blank were mostly more negative than the measured ones.", "threshold_shift_of_all_cells_V": {"mean": -1.394, "standard_error": 0.114, "cells": 125, "mean_from_the_stack_with_no_layer": -1.127}, "r2SCAN": {"vacuum_step_hafnia_less_silica_eV": 1.258, "slab_gap_eV": 3.269, "highest_filled_state_shares": {"Si": 0.0, "O": 0.93, "Hf": 0.01, "Rb": 0.04, "Ga": 0.03}, "lowest_empty_state_shares": {"Si": 0.11, "O": 0.56, "Hf": 0.08, "Rb": 0.23, "Ga": 0.03}, "threshold_shift_V": -1.655, "largest_force_left_eV_per_angstrom": 0.085, "dopants": {"Ga": {"effective_coordination_number": 4.08, "oxygen_bond_angstrom": 1.888, "share_of_its_oxygens_on_Si": 0.33, "share_of_its_oxygens_on_Hf": 0.67}, "Rb": {"effective_coordination_number": 5.27, "oxygen_bond_angstrom": 2.933, "share_of_its_oxygens_on_Si": 0.53, "share_of_its_oxygens_on_Hf": 0.5}}, "Si_O_Si_bridges": 45, "oxygens_on_one_Si": 6, "O_O_bonds": 0}, "structure_from_the_learned_potentials": {"cell_angstrom": [10.5, 10.5, 30.0], "elements": "Si O O Si Si Si Si O O Si Si O Si O O O O O O Si O O Si O O O O Si O Si O Si O O O O O O Si O O O Si O Si O Si Si O Si O Si Si O O Si O O O O O O O Si O Si O O O O O O O O O O Hf O O O O O O Hf Hf O Hf Hf Hf Hf O Hf O O Hf Hf Hf O O O O O O Hf Hf O O O O O O O Hf O O Hf O O O O O Hf O Hf O O O O O O O Hf O Hf O Hf Hf O O O Hf O Hf Hf O Rb O O Rb O Ga Ga O O Rb Rb Rb Rb", "tags": "11100111110010101000110110011010100010101011100001110010100110110111010111121121121111111211121121112122112111212211122121112212122112112111221111111111111111", "positions_angstrom": [[1.147, 1.286, 13.477], [4.21, 4.287, 10.618], [3.522, 8.038, 11.406], [3.596, 3.694, 6.464], [5.059, 10.08, 8.284], [7.585, 4.664, 11.849], [0.74, 6.521, 13.979], [9.366, 9.712, 12.088], [0.053, 2.408, 13.056], [2.004, 7.428, 11.272], [6.963, 6.134, 8.051], [6.933, 4.547, 8.342], [9.918, 9.207, 10.68], [4.485, 0.013, 5.073], [6.176, 4.2, 12.433], [4.47, 0.942, 7.588], [2.107, 1.008, 12.204], [0.477, 1.61, 7.731], [4.698, 9.013, 7.136], [1.615, 8.083, 6.923], [3.766, 5.046, 13.184], [10.215, 5.796, 9.189], [4.222, 6.594, 6.417], [0.313, 4.347, 11.301], [7.966, 3.737, 10.558], [10.227, 4.294, 7.073], [6.672, 10.283, 8.45], [4.683, 9.101, 11.1], [4.316, 2.471, 12.542], [5.058, 1.201, 6.07], [8.701, 4.216, 12.934], [3.952, 9.093, 5.672], [10.012, 10.414, 9.573], [4.401, 7.62, 5.136], [2.312, 8.982, 5.714], [0.42, 6.954, 6.85], [9.825, 7.281, 13.808], [8.428, 6.353, 7.349], [4.295, 3.128, 9.486], [5.656, 6.439, 7.159], [0.89, 8.478, 10.728], [4.059, 3.789, 8.011], [3.584, 1.334, 11.656], [3.457, 1.843, 10.111], [7.206, 3.253, 9.212], [4.502, 2.638, 5.62], [7.608, 0.792, 7.551], [0.862, 3.185, 7.548], [8.03, 2.126, 8.423], [7.341, 7.546, 10.681], [1.691, 7.045, 12.785], [0.902, 4.996, 9.955], [9.959, 5.845, 7.589], [2.048, 3.235, 6.448], [8.727, 8.188, 10.195], [10.395, 0.1, 7.985], [6.641, 7.009, 9.348], [1.39, 3.783, 8.975], [3.802, 5.15, 5.815], [4.379, 9.595, 9.613], [4.509, 10.484, 11.966], [8.996, 0.065, 7.122], [0.489, 4.9, 13.877], [4.532, 4.111, 12.231], [0.916, 9.347, 7.724], [10.309, 3.971, 12.774], [5.816, 2.535, 9.593], [6.191, 8.53, 11.367], [6.688, 1.162, 6.235], [2.016, 6.112, 10.322], [2.917, 7.122, 7.332], [7.612, 6.264, 11.642], [3.947, 7.466, 21.698], [1.394, 3.592, 20.246], [1.509, 8.034, 20.75], [6.825, 0.324, 24.927], [9.738, 1.53, 18.384], [1.391, 1.058, 20.597], [8.755, 6.1, 23.286], [6.302, 3.695, 20.428], [0.157, 8.564, 18.415], [10.019, 4.06, 22.545], [2.293, 9.242, 16.066], [7.726, 10.499, 20.36], [1.36, 7.67, 17.049], [7.866, 9.655, 14.636], [1.405, 9.68, 19.634], [5.959, 5.604, 20.225], [0.11, 2.433, 21.536], [5.352, 5.901, 23.796], [9.826, 9.963, 20.279], [5.681, 2.32, 21.76], [3.937, 1.037, 17.998], [3.665, 9.492, 23.754], [4.717, 10.0, 18.92], [10.424, 5.982, 21.973], [7.691, 7.679, 22.58], [3.884, 2.461, 20.727], [9.538, 0.899, 16.424], [1.931, 1.597, 14.861], [6.737, 4.902, 24.77], [10.239, 6.2, 17.465], [0.457, 7.601, 23.05], [5.585, 9.943, 23.736], [3.219, 7.117, 19.865], [7.994, 7.922, 17.497], [7.499, 2.767, 22.837], [6.43, 6.136, 22.043], [8.083, 0.3, 18.339], [3.906, 5.191, 20.139], [2.077, 2.564, 22.671], [9.28, 7.523, 21.145], [2.829, 0.635, 22.499], [6.15, 7.971, 23.906], [7.511, 5.923, 19.063], [9.164, 7.072, 19.004], [2.191, 6.223, 18.242], [6.47, 0.356, 22.119], [4.711, 4.187, 22.773], [7.152, 8.692, 20.77], [3.598, 6.632, 24.298], [2.992, 4.123, 21.742], [9.789, 3.385, 17.869], [8.329, 9.669, 16.571], [8.633, 9.358, 23.198], [9.977, 0.892, 22.642], [2.877, 8.759, 18.521], [8.989, 2.488, 24.876], [0.389, 10.44, 13.969], [1.925, 5.726, 22.264], [4.545, 1.378, 23.323], [0.954, 0.141, 16.005], [5.126, 7.449, 19.169], [8.267, 1.016, 23.757], [3.428, 10.223, 20.617], [10.279, 9.255, 22.117], [8.391, 4.143, 23.971], [9.053, 1.96, 20.279], [1.139, 0.764, 18.082], [1.584, 6.648, 15.327], [2.548, 7.759, 23.054], [1.543, 9.69, 22.802], [2.64, 2.066, 19.15], [0.755, 4.673, 18.449], [2.206, 3.393, 17.813], [6.488, 2.872, 17.941], [10.25, 5.568, 19.98], [10.159, 8.948, 15.915], [3.471, 4.458, 15.762], [5.971, 0.835, 19.799], [9.501, 9.104, 13.874], [6.088, 7.508, 17.502], [5.651, 6.258, 16.345], [5.832, 9.399, 17.288], [4.306, 7.428, 14.27], [8.265, 5.57, 15.63], [7.495, 1.147, 12.42], [4.528, 0.362, 15.271]]}, "structure_after_r2SCAN": {"cell_angstrom": [10.5, 10.5, 30.0], "elements": "Si O O Si Si Si Si O O Si Si O Si O O O O O O Si O O Si O O O O Si O Si O Si O O O O O O Si O O O Si O Si O Si Si O Si O Si Si O O Si O O O O O O O Si O Si O O O O O O O O O O Hf O O O O O O Hf Hf O Hf Hf Hf Hf O Hf O O Hf Hf Hf O O O O O O Hf Hf O O O O O O O Hf O O Hf O O O O O Hf O Hf O O O O O O O Hf O Hf O Hf Hf O O O Hf O Hf Hf O Rb O O Rb O Ga Ga O O Rb Rb Rb Rb", "tags": "11100111110010101000110110011010100010101011100001110010100110110111010111121121121111111211121121112122112111212211122121112212122112112111221111111111111111", "positions_angstrom": [[1.223, 1.413, 13.604], [4.258, 4.343, 10.635], [3.498, 8.091, 11.422], [3.596, 3.694, 6.464], [5.059, 10.08, 8.284], [7.612, 4.675, 11.862], [0.764, 6.699, 14.1], [9.458, 9.858, 12.187], [0.148, 2.559, 13.203], [1.986, 7.47, 11.324], [6.963, 6.134, 8.051], [6.933, 4.547, 8.342], [9.924, 9.288, 10.775], [4.485, 0.013, 5.073], [6.229, 4.125, 12.43], [4.47, 0.942, 7.588], [2.101, 1.075, 12.278], [0.477, 1.61, 7.731], [4.698, 9.013, 7.136], [1.615, 8.083, 6.923], [3.916, 5.179, 13.221], [10.224, 5.792, 9.188], [4.222, 6.594, 6.417], [0.356, 4.385, 11.347], [8.001, 3.772, 10.549], [10.227, 4.294, 7.073], [6.672, 10.283, 8.45], [4.653, 9.152, 11.113], [4.271, 2.554, 12.576], [5.058, 1.201, 6.07], [8.74, 4.282, 12.945], [3.952, 9.093, 5.672], [10.013, 10.416, 9.576], [4.401, 7.62, 5.136], [2.312, 8.982, 5.714], [0.42, 6.954, 6.85], [9.869, 7.501, 13.978], [8.428, 6.353, 7.349], [4.307, 3.17, 9.514], [5.656, 6.439, 7.159], [0.872, 8.511, 10.769], [4.059, 3.789, 8.011], [3.561, 1.404, 11.696], [3.444, 1.907, 10.141], [7.221, 3.261, 9.226], [4.502, 2.638, 5.62], [7.608, 0.792, 7.551], [0.862, 3.185, 7.548], [8.03, 2.126, 8.423], [7.32, 7.574, 10.716], [1.697, 7.132, 12.85], [0.915, 5.009, 9.976], [9.959, 5.845, 7.589], [2.048, 3.235, 6.448], [8.708, 8.267, 10.346], [10.395, 0.1, 7.985], [6.697, 7.043, 9.337], [1.39, 3.783, 8.975], [3.802, 5.15, 5.815], [4.372, 9.608, 9.609], [4.494, 10.549, 11.951], [8.996, 0.065, 7.122], [0.472, 5.087, 13.944], [4.582, 4.17, 12.261], [0.916, 9.347, 7.724], [10.359, 4.096, 12.853], [5.822, 2.554, 9.601], [6.152, 8.553, 11.372], [6.688, 1.162, 6.235], [2.001, 6.152, 10.361], [2.917, 7.122, 7.332], [7.561, 6.275, 11.657], [4.2, 7.792, 21.922], [1.662, 3.925, 20.512], [1.766, 8.381, 20.99], [7.099, 0.666, 25.191], [10.002, 1.793, 18.638], [1.639, 1.392, 20.799], [9.029, 6.443, 23.55], [6.548, 4.05, 20.707], [0.398, 8.83, 18.66], [10.293, 4.402, 22.809], [2.412, 9.453, 16.263], [8.003, 10.829, 20.648], [1.456, 7.891, 17.216], [7.981, 9.942, 14.851], [1.665, 9.998, 19.834], [6.184, 5.952, 20.518], [0.376, 2.776, 21.797], [5.627, 6.243, 24.06], [10.102, 10.3, 20.523], [5.95, 2.678, 22.047], [4.215, 1.358, 18.266], [3.94, 9.834, 24.018], [4.998, 10.323, 19.213], [10.697, 6.327, 22.25], [7.966, 8.021, 22.844], [4.147, 2.792, 21.0], [9.698, 1.175, 16.67], [2.052, 1.737, 14.955], [7.011, 5.244, 25.034], [10.41, 6.458, 17.719], [0.731, 7.944, 23.314], [5.859, 10.285, 24.0], [3.446, 7.451, 20.085], [8.212, 8.208, 17.76], [7.773, 3.109, 23.101], [6.706, 6.486, 22.313], [8.332, 0.58, 18.627], [4.144, 5.527, 20.382], [2.351, 2.906, 22.935], [9.55, 7.865, 21.414], [3.103, 0.978, 22.763], [6.425, 8.313, 24.17], [7.734, 6.238, 19.339], [9.387, 7.382, 19.294], [2.391, 6.553, 18.448], [6.744, 0.698, 22.383], [4.985, 4.53, 23.037], [7.418, 9.022, 21.008], [3.873, 6.974, 24.562], [3.259, 4.464, 22.008], [10.076, 3.651, 18.128], [8.411, 9.974, 16.835], [8.908, 9.7, 23.462], [10.252, 1.234, 22.906], [3.164, 9.109, 18.775], [9.264, 2.83, 25.14], [0.454, 10.599, 14.139], [2.2, 6.069, 22.528], [4.82, 1.72, 23.587], [1.059, 0.352, 16.195], [5.374, 7.789, 19.398], [8.541, 1.358, 24.021], [3.7, 10.576, 20.864], [10.561, 9.603, 22.378], [8.665, 4.485, 24.235], [9.329, 2.294, 20.521], [1.387, 1.037, 18.252], [1.612, 6.848, 15.446], [2.823, 8.101, 23.318], [1.818, 10.033, 23.066], [2.922, 2.386, 19.414], [0.996, 4.967, 18.728], [2.484, 3.726, 18.081], [6.832, 3.231, 18.253], [10.52, 5.907, 20.247], [10.258, 9.198, 16.157], [3.623, 4.719, 15.919], [6.248, 1.161, 20.054], [9.557, 9.321, 14.066], [6.303, 7.825, 17.733], [5.831, 6.628, 16.527], [6.145, 9.756, 17.514], [4.367, 7.605, 14.392], [8.439, 5.821, 15.924], [7.498, 1.224, 12.593], [4.628, 0.579, 15.586]]}, "run_times": ["melt and quench of 2 cells with the learned potential PET-MAD, 64 runs (158 atoms): 2,617 to 5,335 s each on 4 vCPUs (AMD EPYC, Intel Xeon).", "r²SCAN relaxation, 125 runs (158 atoms): 124 to 1,173 s each on 16 vCPUs (AMD EPYC, Intel Xeon).", "HSE06 single point, 4 runs (158 atoms): 615 to 832 s each on 16 vCPUs (Intel Xeon)."]}